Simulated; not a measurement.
{"formula": "BaPt4Ge", "space_group": "C2/m", "property": "Bader charges", "method": {"name": "r²SCAN, with Bader's analysis of the density", "program": "our DFT code", "known_error": "In our tests on over 100 crystals, our DFT code's and VASP's mean charges of an element differed by 0.01 e in the median, and by about 0.3 e at most, in perchlorates, where our DFT code's match a calculation with all the electrons."}, "notes": ["Sites are numbered by element in the order of the structure's list, and are given only where an element's atoms differ by 0.05 e or more.", "A Bader charge is not an oxidation state: in a salt it's usually smaller, and in an alloy it also counts how the atoms share the space.", "Our own script averages the atoms' charges, and gives any maximum of the density on a bond between two like atoms of a non-metal or metalloid to those atoms.", "Electrons between the atoms, as in an electride, count as an atom's unless the density has a maximum there.", "The values leave out spin–orbit coupling."], "values": {"mean_charges_e": {"Ba": 1.35, "Pt": -0.5, "Ge": 0.67}, "charges_of_unlike_sites_e": {"Pt1": -0.57, "Pt2": -0.49, "Pt3": -0.48}, "mean_basin_volumes_Å3": {"Ba": 23.0, "Pt": 20.8, "Ge": 14.4}}, "structure": {"cell": {"a": 10.226, "b": 7.149, "c": 7.037, "beta": 110.16}, "sites": [["Ba", "4i", 0.1628, 0, 0.7682], ["Pt", "4g", 0, 0.2518, 0], ["Pt", "4i", 0.2018, 0, 0.2601], ["Pt", "8j", 0.1158, 0.3048, 0.4119], ["Ge", "4i", 0.4242, 0, 0.204]], "relaxed_in": "r²SCAN", "starting_structure": "a calculated one from the Alexandria database"}, "ground_state": {"method": "r²SCAN", "program": "our DFT code", "energy_above_hull_meV_per_atom": 101, "magnetic_order": "none"}, "run_times": {"this_property": ["Our DFT code, r²SCAN single point with Bader charges (12 atoms, 384 k-points): 28 s on 16 vCPUs (Intel Xeon)."]}}